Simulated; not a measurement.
{"formula": "CsCuMgS2", "space_group": "Cmme", "property": "spin–orbit splittings at the band edges", "method": {"name": "r²SCAN with spin–orbit coupling", "program": "dft", "known_error": "In our tests on 11 semiconductors with no atom heavier than tellurium, r²SCAN's split-off energies were typically 5% under the measured ones (in Carrier and Wei, arXiv:cond-mat/0403409), while its gaps are usually too narrow, and its spin splittings have had only one test against measurement (Sakano et al., arXiv:1205.3005)."}, "notes": ["The bands, and so the gap, were made self-consistent with spin–orbit coupling, with no atom moved.", "The crystal has an inversion, which with time reversal keeps every level twofold, so no band's spins are split.", "Coordinates of k are in the reciprocal axes of the conventional cell.", "The remaining notes are on the crystal's structure and ground state.", "r²SCAN+rVV10 puts Cu's and Ag's filled d levels too high, so such a compound's gap is typically 0.6 to 1.1 eV too narrow, and can close."], "structure": {"cell": {"a": 6.215, "b": 14.093, "c": 5.776}, "sites": [["Cs", "4g", 0, 0.25, 0.2309], ["Cu", "4c", 0, 0, 0], ["Mg", "4b", 0.25, 0, 0.5], ["S", "8m", 0, 0.1008, 0.7215]], "relaxed_in": "r²SCAN+rVV10", "starting_structure": "a calculated one, made by putting other elements into a structure from the Materials Project or the Crystallography Open Database and relaxing it with the learned potential PET-OMat"}, "values": {"r²SCAN_gap_without_the_coupling_eV": 2.36, "r²SCAN_gap_with_the_coupling_eV": 2.35, "valence_top_at": "zone-boundary point k = (0, 1, 0)", "conduction_bottom_at": "zone-boundary point k = (0, 1, 0)", "valence_spin_splitting_meV": 0, "valence_spin_splitting_coefficient_α_eV_Å": 0, "conduction_spin_splitting_meV": 0, "conduction_spin_splitting_coefficient_α_eV_Å": 0}, "ground_state": {"method": "r²SCAN+rVV10", "program": "dft", "energy_above_hull_meV_per_atom": 3, "magnetic_order": "none"}, "notes_on_the_results": {"notes": ["Without the coupling, neither edge is a threefold level that lies clear of the other bands, so no split-off energy is given."]}, "run_times": {"this_property": ["r²SCAN single point, 2 runs (10 atoms): 9 s (36 k-points) and 10 s (160 k-points) on 4 vCPUs (Intel Xeon).", "r²SCAN single point with band energies, 2 runs (10 atoms, 36 k-points): 7 s (bands at 4 k-points) and 11 s (bands at 63 k-points) on 4 vCPUs (Intel Xeon).", "r²SCAN+SOC single point with band energies (10 atoms, 36 k-points, with a search for the band edges over many further k-points): 7 s on 16 vCPUs (AMD EPYC).", "Together these used 4.3 vCPU-minutes."]}}